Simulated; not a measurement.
{"formula": "CuI", "space_group": "F-43m", "property": "Bader charges", "method": {"name": "r²SCAN+rVV10, with Bader's analysis of the density", "program": "our DFT code", "known_error": "In our tests on over 100 crystals, our DFT code's and VASP's mean charges of an element differed by 0.01 e in the median, and by about 0.3 e at most, in perchlorates, where our DFT code's match a calculation with all the electrons."}, "notes": ["A Bader charge is not an oxidation state: in a salt it's usually smaller, and in an alloy it also counts how the atoms share the space.", "Our own script averages the atoms' charges, and gives any maximum of the density on a bond between two like atoms of a non-metal or metalloid to those atoms.", "The values leave out spin–orbit coupling.", "The remaining notes are on the crystal's structure and ground state.", "A real form can lie above another if it is made at high pressure or temperature. DFT can also misrank two forms, as r²SCAN puts rutile above anatase, and hcp Co above bcc.", "r²SCAN binds monovalent Cu in halides too weakly against divalent Cu and the metal, by 0.3 to 0.5 eV for each Cu atom in our tests against measurement. So it makes the real CuCl, CuBr and CuI unstable, and halides with less Cu too stable.", "r²SCAN+rVV10 puts Cu's and Ag's filled d levels too high, so such a compound's gap is typically 1 to 2 eV too narrow, and can close.", "With spin–orbit coupling a gap in r²SCAN+rVV10 is usually too narrow, so it needn't be nearer the real one than the gap without."], "caution": "The crystal's structure or ground state is in some doubt; see the notes after the results.", "values": {"mean_charges_e": {"Cu": 0.37, "I": -0.37}, "mean_basin_volumes_Å3": {"Cu": 16.4, "I": 37.1}}, "structure": {"cell": {"a": 5.981}, "sites": [["Cu", "4a", 0, 0, 0], ["I", "4c", 0.25, 0.25, 0.25]], "relaxed_in": "r²SCAN+rVV10", "starting_structure": "a measured one from the Crystallography Open Database"}, "ground_state": {"method": "r²SCAN+rVV10", "program": "our DFT code", "energy_above_hull_meV_per_atom": 26, "magnetic_order": "none"}, "notes_on_the_results": {"notes": ["The remaining notes are on the crystal's structure and ground state.", "Another structure of this formula, one from the Materials Project in space group P3m1, lies 12 meV per atom below the crystal."]}, "run_times": {"this_property": ["Our DFT code, r²SCAN+rVV10 single point with Bader charges (2 atoms, 9×9×9 k-mesh): 3 s on 4 vCPUs (AMD EPYC)."]}}